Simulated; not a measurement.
{"formula": "Y3MgAgAu2Cd2", "space_group": "Amm2", "property": "optical response and colour of a metal", "method": {"name": "r²SCAN", "program": "dft", "known_error": "In our tests on 21 metals, its reflectance near 633 nm missed the measured one by 4 percentage points in the median, but by 19 to 28 in copper, TiN and AuAl₂, and in an earlier test by 38 in VN."}, "notes": ["The spectrum is that of independent particles, without local fields or spin–orbit coupling. The free electrons' damping isn't calculated, but taken as 0.1 eV. The transitions between bands are smeared by 0.1 eV, and their lifetimes, which would smooth peaks and dips, are left out.", "A reflectance is a flat surface's at normal incidence, and the colour is that of its mirror reflection in daylight. They and ε are means over polarisations. The film is free-standing and has that mean ε, and the sunlight is AM1.5G. The sphere is far smaller than the wavelength, and a value for a range is a mean over photon energy. The dip is the lowest clear local minimum from 390 to 750 nm, and its place is only rough.", "r²SCAN puts the filled d bands of Au too high, so any transitions from them begin too low, in a true metal by some tenths of an eV.", "The lowest plasmon is taken as the first energy at which ε₁ rises through zero with an ε₂ under 2, or under 5 if that zero is sharp. The strongest peak of energy loss can lie far higher."], "values": {"unscreened_plasma_energy_of_free_electrons_eV": 4.01, "least_unscreened_plasma_energy_over_polarisations_eV": 3.42, "polarisation_of_plasmon_and_onset": "along a", "lowest_plasmon_eV": 6.39, "interband_onset_eV": null, "reflectance_percent": {"450 nm": 55, "550 nm": 60, "633 nm": 60, "650 nm": 59}, "permittivity_at_633_nm": {"ε1": -5.0, "ε2": 20}, "dip_in_reflectance": {"wavelength_nm": 720, "reflectance_percent": 56}, "interband_ε2": {"0.5 eV": 62, "0.75 eV": 44, "1 eV": 30, "1.25 eV": 21, "1.5 eV": 18, "2 eV": 19, "3 eV": 7.4, "5 eV": 6.6}, "plasmonic_quality_−ε1/ε2_at_633_nm": 0.25, "colour_CIELAB": {"L*": 82, "a*": -2, "b*": 5, "C*": 5}, "sunlight_absorbed_by_an_opaque_piece_percent": 38, "daylight_through_a_10_nm_film_percent": 26, "width_of_hyperbolic_range_eV": 0.0, "absorption_of_a_small_sphere_in_water_um2_per_um3": {"400 to 700 nm": 24, "700 to 1350 nm": 6.2}, "mean_interband_ε2_from_800_to_2500_nm": 33}, "structure": {"cell": {"a": 3.924, "b": 13.488, "c": 7.7}, "sites": [["Y", "2a", 0, 0, 0], ["Y", "4d", 0, 0.2105, 0.3942], ["Mg", "2b", 0.5, 0, 0.3449], ["Ag", "2a", 0, 0, 0.5896], ["Au", "4e", 0.5, 0.1621, 0.1035], ["Cd", "4e", 0.5, 0.1285, 0.7213]], "relaxed_in": "r²SCAN", "starting_structure": "a calculated one from the Open Quantum Materials Database"}, "ground_state": {"method": "r²SCAN", "program": "dft", "energy_above_hull_meV_per_atom": 0, "magnetic_order": "none"}, "notes_on_the_results": {"notes": ["The free electrons' plasma energy is 4.01 eV (5.0 along a, 3.5 along b and 3.4 along c). The plasmon is given for light polarised along a, where the crystal conducts best. That polarisation's ε₁ first rises through zero at 3.20 eV, but with an ε₂ of 7.6 that is too damped to count as a plasmon. The lowest zero that is sharp, or has little loss, is the plasmon at 6.39 eV. By axis, the lowest plasmons are: 6.39 eV (a zero at 3.20 eV is too damped) along a, none under 8 eV (a zero at 1.69 eV is too damped) along b and none under 8 eV (a zero at 4.34 eV is too damped) along c.", "Up to 8 eV, the mean ε₂ of the transitions between bands has a local peak of 4.7 at 6.8 eV. For light polarised along a, the ε₂ of the transitions between bands is already over 1 at 0.3 eV, the lowest energy that is looked at, so no onset is given. A clear window, in which it stays under 1 just above the plasmon, is looked for only where the plasmon lies under 5 eV.", "At 633 nm, depending on the polarisation, it reflects 62% along a, 59% along b and 58% along c, a contrast of 4 points.", "The absorption of a small sphere of it in water has no strong, clear peak between 0.5 and 5 eV, but rises to 69 μm² per μm³ by 5 eV. The sphere's plasmon needs ε₁ near −3.5 and a small ε₂.", "From 4.10 eV to 4.84 eV, ε₁ is negative for one polarisation and positive for another, and that is the widest of several such stretches. But to count as hyperbolic it has to be larger in size than ε₂ in both, and no such range is 0.05 eV wide. Within that stretch it comes nearest at 4.28 eV, where ε is 0.44 + 6.6i along a, −0.67 + 5.0i along b and −0.23 + 5.4i along c."]}, "run_times": {"this_property": ["r²SCAN single point with independent-particle optics (9 atoms, 288 k-points, 72-point k-mesh for the optics, 146 bands, k·p interpolation between the k-points): 1.9 min on 4 vCPUs (Intel Xeon)."]}}